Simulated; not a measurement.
{"title": "SiH₂Cl₂(g) → SiHCl₂* + H*, at the two atoms of one dimer (bare Ge and bare Ge) on otherwise Cl-covered Ge(001)-2×1", "sort": "dissociative adsorption", "process": "epitaxy on Ge from the vapour, or its doping, pretreatment or contamination", "equation": "SiH₂Cl₂(g) → SiHCl₂* + H*", "surface": "Cl-covered Ge(001)-2×1: rows of dimers, eight to a cell. Each dangling bond bears Cl, except at the reacting site. The site is the two atoms of one dimer (Ge and Ge), which are bare. What it costs to uncover a site isn't counted. In the equation, * marks a group on the surface.", "molecules": ["dichlorosilane"], "series": [{"series": "dissociative adsorption, as the cover of the other sites changes (reaction: SiH₂Cl₂(g) → SiHCl₂* + H*; crystal: Ge; face: (001)-2×1; at the two atoms of one dimer (bare Ge and bare Ge))", "what_changes": "the cover of the other sites", "here": "Cl"}, {"series": "dissociative adsorption, as the crystal changes (reaction: SiH₂Cl₂(g) → SiHCl₂* + H*; face: (001)-2×1; cover of the other sites: Cl; site: the two atoms of one dimer)", "what_changes": "the crystal", "here": "Ge, at the two atoms of one dimer (bare Ge and bare Ge)"}, {"series": "dissociative adsorption, as the reaction changes (crystal: Ge; face: (001)-2×1; cover of the other sites: Cl; at the two atoms of one dimer (bare Ge and bare Ge))", "what_changes": "the reaction", "here": "SiH₂Cl₂(g) → SiHCl₂* + H*"}], "method": {"slab": "The slab has 7 atomic layers, and was built at the bulk's r²SCAN+rVV10 lattice constants. Its lowest two layers are held, as is the underside's ending of H. The top's reconstruction and cover were chosen, and weren't tested against others. For this record DFT relaxed all but the 64 held atoms of the slab's 158 (Ge₁₁₂H₃₂Cl₁₄), in a periodic cell of 16.00 by 16.00 Å at 90° (2.56 nm²) that is 27.5 Å high.", "dft": "Plane-wave PAW DFT in our DFT code, with a cutoff of 510 eV (around which the plane waves fade out), the single k-point (0.25, 0.25), Gaussian smearing of 0.02 eV and a dipole correction. Each gas is one molecule in a box, at the same cutoff. Structures were converged on r²SCAN+rVV10's own forces, to 0.03 eV/Å unless a doubt says otherwise, by our optimiser, in which a learned potential only chooses the next point. Each energy is then a single point with a search for lower electronic states, magnetic ones included. The values in HSE06-D3(BJ), rev-vdW-DF2 and RPBE are such single points on r²SCAN+rVV10's structures, and not those methods' own minima or saddles. RPBE has no dispersion term, so can put a state that dispersion binds, as it does a large adsorbed molecule, far too high.", "search": "Paths were searched with the potential PET-MAD (PET-MAD-S 1.6, learned from r²SCAN without spin), with D3(BJ) added. From 2 choices of reacting atoms it relaxed 102 poses with the bonds half made, tried to climb from 12 of them to saddles, and drove the bonds from 10 other starts, and found 7 paths, repeats included. 5 of the lowest paths were then tried in DFT. The record gives one that runs downhill from the gas if there is one, and otherwise the lowest, preferring those without side reactions. Each saddle has a negative curvature in DFT, and was followed down on both sides. A lower path, or another reaction altogether, may exist. Any barrier between the gas and the path's start wasn't searched for in DFT.", "clusters": "A value “on a cluster” is the slab's in HSE06-D3(BJ), plus the named method's less HSE06-D3(BJ)'s on H14Cl2Ge9Si, which is cut from each structure around the reacting atoms, with H on its 12 cut bonds. A gas is its own cluster. Those runs are our DFT code's, all-electron and scalar-relativistic, with the functionals in x2c-TZVPPall with added diffuse functions, and with no counterpoise correction. Whatever the cluster leaves out, such as most of a molecule's binding by dispersion, stays the hybrid's. As a test of the cut, the change from r²SCAN+rVV10 to HSE06-D3(BJ) in the barrier differs by 0.03 eV between cluster and slab, or 3% of that value.", "zero_point_terms": "They are harmonic, from the vibrations of 11 atoms at and around the reacting bonds, with all the others held. Each is for r²SCAN+rVV10's own states, and needn't suit a method whose value is between others.", "warnings": "The optimiser's points go through the program's interface for dynamics, which can warn of a trajectory's energy whenever the search jumps to an unrelated structure. A real change of electronic state at a given structure shows against its single point, and is then listed as a doubt."}, "known_errors": ["This sort of step missed our check against measurements. Against 3 measured activation energies of hydrides' and HCl's sticking on Si(001) and Ge(001), with zero-point terms added and the lowest of our mechanisms for each, r²SCAN+rVV10 was off by 0.33 eV on average (98% of their mean size), and too low in each. On the same structures the error was 0.26 eV (77%) in HSE06-D3(BJ), 0.21 eV (62%) in rev-vdW-DF2, 0.19 eV (57%) in RPBE. An apparent activation energy of sticking is only a rough measure of the saddle's energy from the gas.", "In 94 random steps of this kind, a second search with two to four times the tries found a path more than 0.1 eV lower, or one with no barrier, in 6, where barriers averaged 1.0 eV. Six slower ones hadn't ended, and neither search can find a mechanism that wasn't among its routes.", "On our structures, mostly of non-metals, VASP's single points repeated 133 of r²SCAN+rVV10's barriers to 0.008 eV on average (1% of their mean size), and 159 reaction energies to 0.012 eV (1%). A finer k-mesh moved such values by under 0.01 eV on average (under 1%), and by 0.17 eV at most.", "Energies are electronic ones, extrapolated to no smearing, with no zero-point, thermal or entropy terms and no spin–orbit coupling. They hold for this slab and coverage, and the slab's size wasn't varied for this case."], "reacting_bonds": {"site_and_mechanism": "SiHCl₂ goes to a surface Ge atom and H to the other", "bonds_to_form": ["Si159–Ge11", "H162–Ge12"], "bonds_to_break": ["Si159–H162"]}, "outcome": "One saddle was found on the path.", "values": [{"quantity": "barrier", "definition": "The energy of the saddle less that of the adsorbed complex. The path itself starts 0.16 eV above the latter, and no barrier between those two was calculated.", "eV": {"r²SCAN+rVV10": 0.79, "HSE06-D3(BJ)": 0.86, "rev-vdW-DF2": 0.94, "RPBE": 0.86, "ωB97M-V on a cluster": 1.11}, "agreement": "The slab's 3 methods with dispersion span 0.15 eV, or 19% of r²SCAN+rVV10's value.", "zero_point_term_to_add_eV": {"r²SCAN+rVV10": -0.06}}, {"quantity": "saddle's energy from the gas", "definition": "The energy of the saddle less that of the reactants apart. It's negative where the saddle lies below the gas's level.", "eV": {"r²SCAN+rVV10": 0.07, "HSE06-D3(BJ)": 0.01, "rev-vdW-DF2": 0.27, "RPBE": 0.91, "ωB97M-V on a cluster": 0.26}, "agreement": "The slab's 3 methods with dispersion agree on the sign, and span 0.26 eV. RPBE, without dispersion, has the same sign as r²SCAN+rVV10.", "zero_point_term_to_add_eV": {"r²SCAN+rVV10": -0.04}}, {"quantity": "reverse barrier", "definition": "The energy of the saddle less that of the path's end.", "eV": {"r²SCAN+rVV10": 1.74, "HSE06-D3(BJ)": 1.79, "rev-vdW-DF2": 1.49, "RPBE": 1.39, "ωB97M-V on a cluster": 1.98}, "agreement": "The slab's 3 methods with dispersion span 0.30 eV, or 17% of r²SCAN+rVV10's value.", "zero_point_term_to_add_eV": {"r²SCAN+rVV10": -0.05}}, {"quantity": "largest rise", "definition": "Each method's own largest rise from one state to a later one, between the reactants and the products, among the states that it calculated. In r²SCAN+rVV10 it's from the adsorbed complex to the saddle.", "eV": {"r²SCAN+rVV10": 0.79, "HSE06-D3(BJ)": 0.86, "rev-vdW-DF2": 0.94, "RPBE": 0.91, "ωB97M-V on a cluster": 1.11}, "agreement": "The slab's 3 methods with dispersion span 0.15 eV, or 19% of r²SCAN+rVV10's value.", "zero_point_term_to_add_eV": {"r²SCAN+rVV10": -0.06}}, {"quantity": "adsorption energy", "definition": "The energy of the adsorbed complex less that of the reactants apart. It's negative where the gas binds, before it reacts. Only places near the reacting sites were searched.", "eV": {"r²SCAN+rVV10": -0.72, "HSE06-D3(BJ)": -0.84, "rev-vdW-DF2": -0.67, "RPBE": 0.05, "ωB97M-V on a cluster": -0.85}, "agreement": "The slab's 3 methods with dispersion agree on the sign, and span 0.17 eV, or 24% of r²SCAN+rVV10's value. RPBE, without dispersion, has the opposite sign to r²SCAN+rVV10.", "zero_point_term_to_add_eV": {"r²SCAN+rVV10": 0.02}}, {"quantity": "reaction energy", "definition": "The energy of the path's end less that of the reactants apart. It's negative where the step releases energy. The product is the minimum in which this path ends, and may not be the lowest.", "eV": {"r²SCAN+rVV10": -1.67, "HSE06-D3(BJ)": -1.78, "rev-vdW-DF2": -1.22, "RPBE": -0.48, "ωB97M-V on a cluster": -1.72}, "agreement": "The slab's 3 methods with dispersion agree on the sign, and span 0.56 eV, or 34% of r²SCAN+rVV10's value. RPBE, without dispersion, has the same sign as r²SCAN+rVV10.", "zero_point_term_to_add_eV": {"r²SCAN+rVV10": 0.02}}], "rate_constants": {"about": "log₁₀ of rates in s⁻¹ over one saddle at one site, by harmonic transition-state theory. Each takes its method's energies, and r²SCAN+rVV10's quantum vibrations of the atoms that the zero-point terms cover, with those under 50 cm⁻¹ raised to that. The spread is that of the methods with dispersion. It isn't the whole error, since tunnelling, other paths, anharmonic motion and the other atoms' entropy are left out. None is given where a barrier is too low for the theory, or from a molecule that the method binds by under 3kT. They haven't been checked against measurements, and aren't rates of growth or etching.", "tables": [{"of": "From the gas over the saddle. It's for a free site and an ideal gas at 1 Torr, and holds while adsorbed molecules mostly desorb again. None is given where they would mostly fill the site.", "rates": [{"celsius": 300, "log10_per_second": {"r²SCAN+rVV10": 0.1, "HSE06-D3(BJ)": 0.6, "rev-vdW-DF2": -1.7, "RPBE": -7.3, "ωB97M-V on a cluster": -1.6}, "spread_in_decades": 2.3}, {"celsius": 400, "log10_per_second": {"r²SCAN+rVV10": 0.2, "HSE06-D3(BJ)": 0.6, "rev-vdW-DF2": -1.3, "RPBE": -6.1, "ωB97M-V on a cluster": -1.2}, "spread_in_decades": 1.9}, {"celsius": 500, "log10_per_second": {"r²SCAN+rVV10": 0.4, "HSE06-D3(BJ)": 0.7, "rev-vdW-DF2": -0.9, "RPBE": -5.1, "ωB97M-V on a cluster": -0.9}, "spread_in_decades": 1.6}]}, {"of": "From the adsorbed complex over the saddle. The molecule can desorb instead, so this doesn't rank gases by how readily they react.", "rates": [{"celsius": 300, "log10_per_second": {"r²SCAN+rVV10": 5.6, "HSE06-D3(BJ)": 5.0, "rev-vdW-DF2": 4.3, "RPBE": null, "ωB97M-V on a cluster": 2.8}, "spread_in_decades": 2.8}, {"celsius": 400, "log10_per_second": {"r²SCAN+rVV10": 6.6, "HSE06-D3(BJ)": 6.1, "rev-vdW-DF2": 5.5, "RPBE": null, "ωB97M-V on a cluster": 4.2}, "spread_in_decades": 2.4}, {"celsius": 500, "log10_per_second": {"r²SCAN+rVV10": 7.3, "HSE06-D3(BJ)": 6.8, "rev-vdW-DF2": 6.3, "RPBE": null, "ωB97M-V on a cluster": 5.2}, "spread_in_decades": 2.1}]}, {"of": "Backwards from the path's end over the saddle.", "rates": [{"celsius": 300, "log10_per_second": {"r²SCAN+rVV10": -2.0, "HSE06-D3(BJ)": -2.4, "rev-vdW-DF2": 0.2, "RPBE": 1.1, "ωB97M-V on a cluster": -4.1}, "spread_in_decades": 4.3}, {"celsius": 400, "log10_per_second": {"r²SCAN+rVV10": 0.3, "HSE06-D3(BJ)": -0.1, "rev-vdW-DF2": 2.1, "RPBE": 2.9, "ωB97M-V on a cluster": -1.6}, "spread_in_decades": 3.7}, {"celsius": 500, "log10_per_second": {"r²SCAN+rVV10": 1.9, "HSE06-D3(BJ)": 1.6, "rev-vdW-DF2": 3.6, "RPBE": 4.2, "ωB97M-V on a cluster": 0.3}, "spread_in_decades": 3.3}]}]}, "states": {"about": "All of these are r²SCAN+rVV10's, unless a key names another method. An atom's number is its place in the cell, and a bonded neighbour is any atom within about 1.3 times the sum of the covalent radii, which at a saddle can be a mere contact. Energies count from the surface before the step, with any arriving gas far away. An imaginary wavenumber is from DFT's curvature along a direction that the optimiser's model gave, so its size is a lower limit. Stiff vibrations are the harmonic ones above 1300 cm⁻¹, of the atoms around the reacting bonds alone. Bader's charges are left out where their basins were doubtful, and on a slab with covalent bonds between like atoms, where their signs can mislead. Löwdin's are on another scale, and are too positive by the electrons that their orbitals miss, as their mean shows. A slab's gap and edges are those of the whole thin slab at its k-points, surface states and underside included, so they aren't the material's own. Those points omit Γ, so they can overstate even the slab's gap, and serve only to compare states. Where a molecule has no bound empty level, its LUMO is a state of its box. The dipole is the whole cell's, and is positive where its positive end is on top.", "in_order": [{"state": "the surface before the step", "is": "a minimum", "bonded_neighbours_Å": {"Ge11": "Ge23 2.43, Ge27 2.44, Ge12 2.53", "Ge12": "Ge11 2.53, Ge28 2.53, Ge24 2.53"}, "loewdin_charges_e": {"Ge11": 0.26, "Ge12": 0.01, "mean of all atoms": 0.03}, "gap_eV": {"r²SCAN+rVV10": 1.1, "HSE06-D3(BJ)": 1.51}, "band_edges_from_the_vacuum_eV": {"r²SCAN+rVV10": {"highest_filled": -6.46, "lowest_empty": -5.36}, "HSE06-D3(BJ)": {"highest_filled": -6.7, "lowest_empty": -5.19}}, "dipole_e_Å": -1.9}, {"state": "the arriving gas", "is": "a molecule of SiH₂Cl₂", "lengths_Å": {"Si159–H162": 1.47}, "stiff_vibrations_per_cm": [2268, 2280], "bonded_neighbours_Å": {"Si159": "H162 1.47, H163 1.47, Cl160 2.04, Cl161 2.04", "H162": "Si159 1.47"}, "loewdin_charges_e": {"Si159": 0.97, "H162": -0.08, "mean of all atoms": 0.07}, "homo_lumo_gap_eV": {"r²SCAN+rVV10": 7.38, "HSE06-D3(BJ)": 8.03}}, {"state": "the adsorbed complex", "is": "a minimum off the path, the lowest that was found with the gas whole, which may lie at another site", "energy_eV": -0.72, "lengths_Å": {"Si159–H162": 1.47, "Cl160–Ge11": 2.58, "Si159–Ge11": 3.7}, "stiff_vibrations_per_cm": [2284, 2314], "bonded_neighbours_Å": {"Ge11": "Ge23 2.45, Ge27 2.45, Ge12 2.58, Cl160 2.58", "Si159": "H162 1.47, H163 1.47, Cl161 2.02, Cl160 2.12", "Cl160": "Si159 2.12, Ge11 2.58", "H162": "Si159 1.47"}, "loewdin_charges_e": {"Ge11": 0.22, "Si159": 0.94, "Cl160": -0.09, "H162": -0.07, "mean of all atoms": 0.03}, "gap_eV": {"r²SCAN+rVV10": 1.66, "HSE06-D3(BJ)": 2.06}, "dipole_e_Å": -1.46, "other_bonds_since_the_reactants": "Ge11–Cl160 formed"}, {"state": "the path's start", "is": "a minimum", "energy_eV": -0.56, "lengths_Å": {"Si159–Ge11": 3.75, "H162–Ge12": 1.89, "Si159–H162": 1.56}}, {"state": "the saddle", "is": "a saddle", "energy_eV": 0.07, "lengths_Å": {"Si159–Ge11": 2.78, "H162–Ge12": 1.66, "Si159–H162": 1.77}, "angles_deg": {"H162–Si159–Ge11": 77, "Si159–H162–Ge12": 124}, "imaginary_wavenumber_per_cm": 123, "stiff_vibrations_per_cm": [1574, 2258], "bonded_neighbours_Å": {"Ge11": "Ge27 2.48, Ge23 2.48, Ge12 2.50, Si159 2.78", "Ge12": "H162 1.66, Ge28 2.44, Ge24 2.44, Ge11 2.50", "Si159": "H163 1.47, H162 1.77, Cl161 2.04, Cl160 2.07, Ge11 2.78", "H162": "Ge12 1.66, Si159 1.77"}, "loewdin_charges_e": {"Ge11": -0.09, "Ge12": 0.16, "Si159": 0.91, "H162": -0.05, "mean of all atoms": 0.03}, "gap_eV": {"r²SCAN+rVV10": 1.57, "HSE06-D3(BJ)": 1.97}, "dipole_e_Å": -1.86}, {"state": "the path's end", "is": "a minimum", "energy_eV": -1.67, "lengths_Å": {"Si159–Ge11": 2.39, "H162–Ge12": 1.53, "Si159–H162": 3.33}, "stiff_vibrations_per_cm": [2092, 2236], "bonded_neighbours_Å": {"Ge11": "Si159 2.39, Ge23 2.46, Ge27 2.47, Ge12 2.51", "Ge12": "H162 1.53, Ge28 2.43, Ge24 2.43, Ge11 2.51", "Si159": "H163 1.48, Cl161 2.03, Cl160 2.04, Ge11 2.39", "H162": "Ge12 1.53"}, "loewdin_charges_e": {"Ge11": -0.04, "Ge12": 0.11, "Si159": 0.84, "H162": 0.01, "mean of all atoms": 0.03}, "gap_eV": {"r²SCAN+rVV10": 1.75, "HSE06-D3(BJ)": 2.15}, "dipole_e_Å": -1.85}]}, "structures": {"about": "Positions in Å of the reacting groups and the atoms that hold them, with the vacuum along +z. The slab is periodic in its plane, so two bonded atoms may be printed a cell apart. The minima and saddles are r²SCAN+rVV10's.", "the path's start": "Ge11 8.47 7.99 15.81; Ge12 10.94 7.99 15.12; Ge23 8.10 6.15 14.12; Ge24 11.90 6.00 14.05; Ge27 8.11 9.85 14.14; Ge28 11.91 10.00 14.09; Si159 11.28 7.58 18.26; Cl160 12.95 7.12 19.27; Cl161 10.40 9.26 18.93; H162 11.78 7.90 16.82; H163 10.33 6.46 18.16", "the saddle": "Ge11 8.63 8.00 15.62; Ge12 11.08 8.01 15.13; Ge23 8.10 6.09 14.12; Ge24 11.92 5.98 14.06; Ge27 8.09 9.91 14.12; Ge28 11.91 10.03 14.05; Si159 10.07 7.67 17.97; Cl160 11.74 7.75 19.19; Cl161 8.74 8.83 18.99; H162 11.33 8.04 16.77; H163 9.76 6.24 17.81", "the path's end": "Ge11 8.79 7.97 15.44; Ge12 11.29 7.99 15.33; Ge23 8.12 6.03 14.09; Ge24 11.91 6.02 14.04; Ge27 8.11 9.96 14.14; Ge28 11.90 9.98 14.08; Si159 8.74 7.73 17.81; Cl160 9.67 9.38 18.56; Cl161 6.91 7.50 18.67; H162 11.88 7.96 16.75; H163 9.58 6.55 18.11"}, "run_times": ["relaxations with the learned potential PET-MAD and D3(BJ) (158 atoms): 47 s on 8 vCPUs (AMD EPYC).", "r²SCAN+rVV10 relaxation in our DFT code, with the learned potential PET-MAD choosing the steps, 6 runs (158 to 163 atoms): 113 to 369 s each on 16 vCPUs (AMD EPYC).", "r²SCAN+rVV10 single point in our DFT code, with a search for lower electronic states, 9 runs (158 to 163 atoms): 208 to 575 s each on 16 vCPUs (AMD EPYC, Intel Xeon).", "search for the step's paths with the learned potential PET-MAD and D3(BJ) (163 atoms): 2,542 s on 16 vCPUs (AMD EPYC).", "r²SCAN+rVV10 relaxation of a molecule in our DFT code, with the learned potential PET-MAD choosing the steps (5 atoms): 17 s on 8 vCPUs (AMD EPYC).", "r²SCAN+rVV10 single point of a molecule in our DFT code, with a search for lower electronic states (5 atoms): 21 s on 8 vCPUs (AMD EPYC).", "r²SCAN+rVV10 search for saddles and their ends in our DFT code, with the learned potential PET-MAD choosing the steps (163 atoms): 4,324 s on 16 vCPUs (AMD EPYC).", "rev-vdW-DF2 single point of a molecule in our DFT code, with a search for lower electronic states (5 atoms): 11 s on 8 vCPUs (AMD EPYC).", "RPBE single point of a molecule in our DFT code, with a search for lower electronic states (5 atoms): 7 s on 8 vCPUs (AMD EPYC).", "HSE06-D3(BJ) single point of a molecule in our DFT code, with a search for lower electronic states (5 atoms): 16 s on 8 vCPUs (AMD EPYC).", "rev-vdW-DF2 single point in our DFT code, with a search for lower electronic states (158 atoms): 143 s on 16 vCPUs (AMD EPYC).", "RPBE single point in our DFT code, with a search for lower electronic states (158 atoms): 155 s on 16 vCPUs (AMD EPYC).", "HSE06-D3(BJ) single point in our DFT code, with a search for lower electronic states (158 atoms): 40 s on one H200.", "rev-vdW-DF2 single points on 3 structures in our DFT code, with a search for lower electronic states (163 atoms): 1,091 s on 16 vCPUs (AMD EPYC).", "RPBE single points on 3 structures in our DFT code, with a search for lower electronic states (163 atoms): 957 s on 16 vCPUs (AMD EPYC).", "HSE06-D3(BJ) single points on 3 structures in our DFT code, with a search for lower electronic states (163 atoms): 114 s on one H200.", "r²SCAN+rVV10 force constants by finite differences in our DFT code, 4 runs (158 to 163 atoms): 837 to 3,091 s each on 16 vCPUs (AMD EPYC).", "r²SCAN+rVV10 force constants by finite differences in our DFT code (5 atoms): 58 s on 8 vCPUs (AMD EPYC).", "single points of a molecule or a capped cluster in HSE06-D3(BJ), ωB97M-V, r²SCAN+rVV10, in a triple-zeta basis, in our DFT code, 2 runs (5 to 21 atoms): 3 to 35 s each on 8 vCPUs (AMD EPYC).", "single points of a molecule or a capped cluster in HSE06-D3(BJ), ωB97M-V, r²SCAN+rVV10, in a triple-zeta basis, in our DFT code, 3 runs (26 atoms): 28 to 45 s each on 16 vCPUs (AMD EPYC)."]}